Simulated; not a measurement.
{"formula": "PdPt2Ag6", "space_group": "C2/m", "property": "plasma frequency and Fermi velocity", "method": {"name": "r²SCAN", "program": "The DFT code and BoltzTraP2 26.3.1", "known_error": "In our tests on 28 metals, its plasma frequencies missed the measured ones by 13% in the median and were mostly too high, most of all in the magnets Fe and FeSn, at 1.7 and 2.6 times the measured."}, "notes": ["BoltzTraP2 interpolated the bands from 1045 irreducible k-points. The sums over the Fermi surface are at 300 K, without spin–orbit coupling. The plasma frequency is Drude's, unscreened. All electrons are taken to have one mean free path λ, which isn't calculated. Correlations that make electrons heavier are left out."], "values": {"plasma_frequency_eV": 5.18, "rms_fermi_velocity_1e5_m_per_s": 7.09, "resistivity_times_mean_free_path_1e-16_ohm_m2": 14.5, "lowest_plasma_frequency_eV": 4.73, "highest_plasma_frequency_eV": 5.83, "resistivity_times_mean_free_path_along_best_axis_1e-16_ohm_m2": 13.1, "resistivity_times_mean_free_path_along_worst_axis_1e-16_ohm_m2": 16.1}, "structure": {"cell": {"a": 7.591, "b": 4.714, "c": 8.392, "beta": 96.54}, "sites": [["Pd", "2a", 0, 0, 0], ["Pt", "4i", 0.3323, 0, 0.5473], ["Ag", "4i", 0.0019, 0, 0.3351], ["Ag", "4i", 0.3317, 0, 0.8864], ["Ag", "4i", 0.3364, 0, 0.2187]], "relaxed_in": "r²SCAN", "starting_structure": "a calculated one from the Alexandria database"}, "ground_state": {"method": "r²SCAN", "program": "dft", "energy_above_hull_meV_per_atom": 69, "magnetic_order": "none"}, "notes_on_the_results": {"notes": ["The plasma frequency is 5.83 eV along c, 4.92 along b and 4.73 normal to the bc plane, with a root mean square of 5.18. On their own k-mesh, these sums have 0.34 states per eV and atom at the Fermi level.", "The resistivity times λ is 13.1 × 10⁻¹⁶ Ω m² at 3° from c, 14.6 along b and 16.1 at 3° from the normal to the bc plane, with a harmonic mean of 14.5."]}, "run_times": {"this_property": ["r²SCAN single point with band energies, 5 runs (9 atoms, 324 k-points): from 16 s (bands at 139 k-points) to 29 s (bands at 320 k-points) on 16 vCPUs (Intel Xeon), summing to 1.8 min.", "BoltzTraP2, band interpolation and Boltzmann transport, 3 runs (9 atoms, 5 bands): from 9 s (424 irreducible k-points) to 13 s (1,045 irreducible k-points) on 4 vCPUs (AMD EPYC), summing to 32 s.", "Together these used 31 vCPU-minutes."]}}